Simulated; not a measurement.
{"material": "amorphous As₃₉Sb₂₄Se₃₇", "nominal_atomic_percent": {"As": 39.0, "Sb": 24.0, "Se": 37.0}, "how_its_cells_were_made": "A learned potential (a NEP) cooled 6 melts of about 100 atoms (starting temperature 1200 K) at 0.7 K/ps, under 0.3 GPa, and another, PET-MAD, annealed them. VASP, in r²SCAN+rVV10 without spin, then relaxed each glass's atoms and volume at 0 K. The melts were cooled under a load, which was chosen to bring six trial glasses near their measured densities. So fast a quench leaves more disorder than a real glass has, and the composition may really crystallise or unmix.", "cells": 6, "density": {"method": "The volume that VASP's r²SCAN+rVV10 gave after the learned potential's quench.", "known_error": "It was about 4% under the measured density in 32 chalcogenide glasses and films.", "g_per_cm3": 5.08}, "thermal_conductivity": {"method": "Calculated by the harmonic theory of Allen and Feldman, in r²SCAN+rVV10 without spin, by our plane-wave PAW DFT code. That relaxed each cell's atoms again at its volume, to 0.003 eV/Å, and found its force constants by perturbation theory, at 300 eV and Γ. They were interpolated to 4×4×4 wavevectors, with the long-ranged forces of the Born charges. A mode's diffusivity sums its couplings to the others by the heat flux, and we gave that sum's delta function a Gaussian's standard deviation of 0.36 to 0.39 meV, which is four spacings of the lower half of the modes. The modes have Bose–Einstein statistics, and the structure is frozen at every temperature. Anharmonicity, the long free paths of sound waves, any electrons' heat and a film's interfaces are left out.", "known_error": "It usually reads low, and it failed its check on changes. For about 35 chalcogenide glasses and films at room temperature, it gave a median of about 0.75 of the measured value, and 0.6 to 1.15 for eight in ten. Most bulk selenides read about 0.7, as did Ge₂Sb₂Te₅, the best-measured film, while one laboratory's films and two Te-rich glasses mostly read high. It followed the changes among bulk Ge–Ga–Se glasses, but among like tellurides it did worse than assuming none. Other temperatures are unchecked, and many such glasses soften or crystallise below 600 K.", "numerical_tests": "In tests on about ten chalcogenide cells, another k-point moved the value at 300 K by up to 4%, and the recommended 500 eV by about 1% at most. Leaving out the Born charges' forces lowered it by 2 to 6%. VASP's force constants, with our own sum, gave 7% more in one cell. Twice the atoms moved GeSe₂'s by −1 ± 3%.", "cautions": ["Some of these results are doubtful; see the notes after them."], "at_300_k_w_per_m_k": 0.16, "its_standard_error_over_the_cells": 0.004, "by_cell_at_300_k_w_per_m_k": {"1": 0.162, "2": 0.17, "3": 0.159, "4": 0.166, "5": 0.156, "6": 0.144}, "thermal_diffusivity_at_300_k_mm2_per_s": 0.115, "by_temperature_w_per_m_k": {"100 K": 0.145, "150 K": 0.153, "200 K": 0.157, "250 K": 0.159, "300 K": 0.16, "400 K": 0.161, "500 K": 0.161, "600 K": 0.161}, "notes_on_the_results": {"cautions": ["In cells 1 and 3, some interpolated modes away from Γ are imaginary, and are left out."]}}, "minimum_thermal_conductivity": {"method": "Cahill and Pohl's formula, for comparison, with the speeds of sound from Voigt's averages of VASP's r²SCAN+rVV10 elastic constants. For those a learned potential proposed how the ions follow a strain.", "known_error": "It reads high. For about 35 chalcogenides, the value at 300 K was a median 1.3 times the measured one, and 1.1 to 2.1 for eight in ten. Such cells' Young's moduli average about 14% under the measured ones, so the speeds are probably a little low.", "longitudinal_and_transverse_speeds_km_per_s": [2.39, 1.28], "at_300_k_w_per_m_k": 0.29, "at_high_temperature_w_per_m_k": 0.29}, "thermodynamics": {"method": "Our harmonic sums over the same r²SCAN+rVV10 modes of our DFT code, at constant volume.", "known_error": "They weren't checked against measurements. They leave out anharmonicity, expansion, the glass transition and the configurational entropy.", "heat_capacity_j_per_g_k": {"100 K": 0.207, "150 K": 0.243, "200 K": 0.259, "250 K": 0.268, "300 K": 0.273, "400 K": 0.278, "500 K": 0.28, "600 K": 0.281}, "vibrational_entropy_at_300_k_j_per_k_and_mole_of_atoms": 42.5, "zero_point_energy_mev_per_atom": 24.3}, "vibrations": {"method": "Our sums over the same harmonic r²SCAN+rVV10 modes and Allen–Feldman diffusivities of our DFT code, with the cells pooled. A participation ratio is 1 where all atoms share a mode's energy equally.", "known_error": "They weren't checked against measurements. In four cells of various glasses, VASP's wavenumbers agreed within about 5 cm⁻¹ (root mean square). So small a cell describes the lowest band poorly, and overstates a localised mode's participation ratio.", "columns": ["per cent of the modes", "their mean diffusivity in mm²/s", "per cent of the conductivity at 300 K", "their mean participation ratio at Γ", "per cent of the infrared intensity at Γ, by the Born charges of every cell"], "by_wavenumber_per_cm": {"0 to 20": [2.4, 0.472, 10.2, 0.33, 0.4], "20 to 40": [8.6, 0.304, 23.7, 0.48, 2.2], "40 to 60": [11.1, 0.219, 22.0, 0.49, 3.7], "60 to 80": [11.5, 0.157, 16.2, 0.46, 5.9], "80 to 100": [10.4, 0.116, 10.7, 0.42, 7.6], "100 to 120": [8.3, 0.073, 5.4, 0.33, 8.4], "120 to 140": [4.4, 0.039, 1.5, 0.18, 6.1], "140 to 160": [3.1, 0.028, 0.8, 0.1, 10.0], "160 to 180": [5.2, 0.04, 1.8, 0.13, 17.1], "180 to 200": [8.1, 0.039, 2.7, 0.17, 15.1], "200 to 220": [10.4, 0.036, 3.1, 0.2, 11.7], "220 to 240": [9.0, 0.019, 1.4, 0.15, 6.7], "240 to 260": [6.2, 0.012, 0.6, 0.1, 4.2], "260 to 280": [1.1, 0.003, 0.0, 0.04, 0.7], "280 to 300": [0.1, 0.002, 0.0, 0.02, 0.4]}}, "dielectric_response": {"method": "Perturbation theory in r²SCAN+rVV10 by our DFT code, on one shifted k-point, with the ions' part from the harmonic modes at Γ. One soft mode can dominate that part in a cell, so these are medians over every cell.", "known_error": "These weren't checked against measurements, and defect levels in a quenched cell's gap can inflate them. In 99 chalcogenide cells the electronic constant was a median 6% above that of a method in VASP, and the static one 9%. In every cell, the program warned that the k-points may be too few for this response.", "electronic_dielectric_constant": 13.9, "static_dielectric_constant": 28.0, "mean_born_charges_e": {"As": 0.31, "Sb": 2.59, "Se": -2.01}}, "run_times": ["r²SCAN+rVV10 relaxation, perturbation theory with a field and Allen–Feldman sums in our DFT code, 6 runs (98 to 102 atoms): 791 to 1,371 s each on 16 vCPUs (AMD EPYC)."]}